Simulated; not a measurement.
{"formula": "Rb2Sr(SeO4)2", "space_group": "R-3m", "property": "infrared spectrum", "method": {"name": "r²SCAN, from the harmonic vibrations at Γ and the Born charges", "program": "dft", "known_error": "In our tests of r²SCAN on 200 measured infrared and Raman lines of 41 crystals, half of the frequencies were within 1.6% and nine in ten within 7%, soft ones worst, but no intensity was compared with a measurement."}, "notes": ["By symmetry, the optical modes are 5A1g + 6Eg, seen in Raman spectra alone; 5A2u + 6Eu, seen in infrared spectra alone; and A1u + A2g, seen in neither.", "Only a few kinds of bond are examined in naming a mode's motion, so it may also stretch others.", "The lines are at their harmonic, transverse frequencies, and a negative one is imaginary. Stability away from Γ wasn't calculated. Intensities are areas, averaged over directions and for a mole of the formula as it's written. A relative one has the largest as 100, and is null where symmetry forbids the line. Brackets give the direction of the field that is absorbed. Only the main shares of the kinetic energy are given.", "The remaining notes are on the crystal's structure and ground state.", "The gap in r²SCAN is typically 20 to 30% too narrow, by our tests."], "caution": "Some of these results are doubtful; see the notes after them.", "structure": {"cell": {"a": 5.756, "c": 22.013}, "sites": [["Rb", "6c", 0, 0, 0.1985], ["Sr", "3a", 0, 0, 0], ["Se", "6c", 0, 0, 0.3974], ["O", "6c", 0, 0, 0.323], ["O", "18h", 0.1564, 0.8436, 0.5778]], "relaxed_in": "r²SCAN", "starting_structure": "a calculated one from the Materials Cloud three-dimensional crystals database, as copied in the data set Massive Atomic Diversity"}, "values": {"infrared_active_lines": 11, "strongest_line_cm-1": null, "as_calculated_for_the_unstable_structure": {"strongest_line_cm-1": 848, "its_intensity_km_per_mol": 1957, "total_intensity_km_per_mol": 4329, "highest_polar_longitudinal_frequency_cm-1": 941, "lines": [{"frequency_cm-1": -52, "symmetry": "Eu (⊥ c)", "relative_intensity": 10, "raman_active": false, "kinetic_energy": "O 55%, Sr 41%"}, {"frequency_cm-1": 89, "symmetry": "Eg", "relative_intensity": null, "raman_active": true, "kinetic_energy": "Rb 53%, Se 25%, O 22%"}, {"frequency_cm-1": 90, "symmetry": "Eu (⊥ c)", "relative_intensity": 4, "raman_active": false, "kinetic_energy": "Rb 67%"}, {"frequency_cm-1": 97, "symmetry": "A1g", "relative_intensity": null, "raman_active": true, "kinetic_energy": "Rb 83%"}, {"frequency_cm-1": 101, "symmetry": "Eg", "relative_intensity": null, "raman_active": true, "kinetic_energy": "O 43%, Rb 39%, Se 18%"}, {"frequency_cm-1": 127, "symmetry": "A2u (∥ c)", "relative_intensity": 5, "raman_active": false, "kinetic_energy": "Rb 68%"}, {"frequency_cm-1": 133, "symmetry": "A1g", "relative_intensity": null, "raman_active": true, "kinetic_energy": "Se 51%, O 32%, Rb 17%", "motion": "shifts SeO₄ groups"}, {"frequency_cm-1": 133, "symmetry": "Eg", "relative_intensity": null, "raman_active": true, "kinetic_energy": "O 78%", "motion": "turns SeO₄ groups"}, {"frequency_cm-1": 143, "symmetry": "A2g", "relative_intensity": null, "raman_active": false, "kinetic_energy": "O 100%", "motion": "turns SeO₄ groups"}, {"frequency_cm-1": 143, "symmetry": "A1u", "relative_intensity": null, "raman_active": false, "kinetic_energy": "O 100%", "motion": "turns SeO₄ groups"}, {"frequency_cm-1": 149, "symmetry": "A2u (∥ c)", "relative_intensity": 3, "raman_active": false, "kinetic_energy": "Sr 78%, Se 17%"}, {"frequency_cm-1": 160, "symmetry": "Eu (⊥ c)", "relative_intensity": 13, "raman_active": false, "kinetic_energy": "O 60%, Sr 31%"}, {"frequency_cm-1": 336, "symmetry": "Eg", "relative_intensity": null, "raman_active": true, "kinetic_energy": "O 100%", "motion": "bends SeO₄ groups"}, {"frequency_cm-1": 346, "symmetry": "Eu (⊥ c)", "relative_intensity": 1, "raman_active": false, "kinetic_energy": "O 99%", "motion": "bends SeO₄ groups"}, {"frequency_cm-1": 392, "symmetry": "Eu (⊥ c)", "relative_intensity": 29, "raman_active": false, "kinetic_energy": "O 74%, Se 26%", "motion": "bends SeO₄ groups"}, {"frequency_cm-1": 408, "symmetry": "Eg", "relative_intensity": null, "raman_active": true, "kinetic_energy": "O 78%, Se 22%", "motion": "bends SeO₄ groups"}, {"frequency_cm-1": 422, "symmetry": "A2u (∥ c)", "relative_intensity": 19, "raman_active": false, "kinetic_energy": "O 78%, Se 20%", "motion": "bends SeO₄ groups"}, {"frequency_cm-1": 465, "symmetry": "A1g", "relative_intensity": null, "raman_active": true, "kinetic_energy": "O 84%, Se 16%", "motion": "bends SeO₄ groups"}, {"frequency_cm-1": 836, "symmetry": "A2u (∥ c)", "relative_intensity": 4, "raman_active": false, "kinetic_energy": "O 98%", "motion": "stretches Se–O symmetrically"}, {"frequency_cm-1": 841, "symmetry": "A1g", "relative_intensity": null, "raman_active": true, "kinetic_energy": "O 99%", "motion": "stretches Se–O symmetrically"}, {"frequency_cm-1": 848, "symmetry": "Eg", "relative_intensity": null, "raman_active": true, "kinetic_energy": "O 78%, Se 22%", "motion": "stretches Se–O antisymmetrically"}, {"frequency_cm-1": 848, "symmetry": "Eu (⊥ c)", "relative_intensity": 100, "raman_active": false, "kinetic_energy": "O 78%, Se 22%", "motion": "stretches Se–O antisymmetrically"}, {"frequency_cm-1": 899, "symmetry": "A1g", "relative_intensity": null, "raman_active": true, "kinetic_energy": "O 79%, Se 21%", "motion": "stretches Se–O antisymmetrically"}, {"frequency_cm-1": 905, "symmetry": "A2u (∥ c)", "relative_intensity": 33, "raman_active": false, "kinetic_energy": "O 82%, Se 18%", "motion": "stretches Se–O antisymmetrically"}]}}, "ground_state": {"method": "r²SCAN", "program": "dft", "energy_above_hull_meV_per_atom": 0, "magnetic_order": "none"}, "notes_on_the_results": {"notes": ["No line or strength counts as a value, since the structure is unstable.", "The Born charges, as means over directions and each element's atoms, are 1.33 for Rb, 2.50 for Sr, 3.14 for Se and −1.43 for O. A line's dipole needn't follow from the mean Born charges, since their principal values run from −2.10 to −1.11 for O.", "An imaginary frequency means that in r²SCAN the crystal would distort along that vibration. Moving the atoms along the vibration at 52i cm⁻¹ would lower the space group to Cm or C2, or further, depending on how its components are combined."]}, "run_times": {"this_property": ["r²SCAN DFPT Γ-point phonons, permittivity and Born charges with their ground state (13 atoms, 49 k-points, further k-points of its own for the field's response): 14 s on 16 vCPUs (AMD EPYC)."]}}